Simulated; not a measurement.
{"property": "XPS core-level shifts at a defect", "host": "4H-SiC", "formula": "SiC", "space_group": "P6_3mc", "defect": "Cl on a site of C next to an interstitial F", "symbol": "Cl_C–F_i(0)", "charge": 0, "series": ["Core-level shifts of F in 4H-SiC", "Core-level shifts of Cl in 4H-SiC", "Core-level shifts of the host's atoms around a guest on a site of C next to an interstitial F in 4H-SiC"], "method": "Every value is calculated by DFT, and not measured, in the plane-wave PAW program VASP 6.6.1. The cell has 160 sites, on a lattice from r²SCAN in our DFT code, with one mean-value k-point, a cutoff of 410 eV and the PAW files C, Cl_GW, F and Si_GW. The start is the lowest state of this charge in an earlier search of many sites, shapes and spins, in r²SCAN and HSE06. Its relaxation is in the meta-GGA r²SCAN, as a closed shell. That state's bonds, charges and core levels are used to choose at most three atoms, within 5.5 Å of the defect. On that structure, r²SCAN, the screened hybrid HSE06 and the GGA PBEsol give each one's binding energy as the difference of two total energies (ΔSCF), without and with a whole core hole. Its electron leaves the cell, the valence electrons relax, and the atoms and the other core electrons are held. The hole has no spin, and there is no spin–orbit coupling. Such an energy holds a constant of the PAW file, so only its shift is given, from a reference in the same supercell. Our own code aligns each cell with the perfect one by its far atoms' core levels, and takes out the potential of a charged defect's images, as Kumagai and Oba's point charges (Phys. Rev. B 89, 195205) in the crystal's calculated static permittivity. Bader charges are from critic2, with the smooth valence density summed in the whole density's basins, so they can differ from all-electron ones. The warm-ups start from neutral atoms' density, which in a charged cell draws a harmless warning from VASP's mixer (BRMIX).", "definitions": "A positive shift is to a higher binding energy. It's that between two peaks of one sample, with one Fermi level, in the limit of few defects. A defect that moves the Fermi level also moves all the peaks together, which isn't counted. A charged defect's own potential is counted, with no screening by free carriers or by a nearby defect of the other sign. The initial-state part is from the Kohn–Sham core level in the ground state, and the screening part is the rest, which is negative where the electrons screen the hole better than at the reference. The final state is the one that an SCF with a closed shell reached, and there are no satellites, widths or intensities. Few atoms lie beside a dilute defect, so a shift doesn't show that its peak could be seen. A small v is a vacancy.", "lab_check": "This method missed its lab check, whose mark was a mean miss of 25%. On 36 shifts of a host's atom with one or two known bonds changed, r²SCAN's mean miss was 0.63 eV, or 56% of the measured shifts' mean size (59% in HSE06 and 52% in PBEsol). Of the 34 that were measured at 0.3 eV or more, it gave 33 the right sign and 1 almost no shift, but it gave the smaller shift of Si–H in silicon the wrong sign. All are lines of O, C, Si, Ge or As, so no metal's line was checked, and none was measured at a lone defect in a bulk crystal. They are of the same bond at a surface, at an interface or in a film, where its strain, screening and charge differ. Our shift was too large in 13 of the 14 where our defect was charged (mostly O–H), and too small in 15 of the 22 where it was neutral. On 6 shifts between two forms of a guest, mostly in heavily doped or implanted samples, r²SCAN's mean miss was 2.55 eV (89%), with every sign right. Most of that miss is from two shifts in SiO₂ between forms of opposite charge, which it made about 2.5 times too large.", "known_error": "In our tests in r²SCAN, a cell about twice as large moved 35 shifts at 16 charged defects by a mean 0.02 eV (1.5% of their mean size) and at most 0.08, and 12 shifts at 6 neutral ones by a mean 0.04 eV (6%) and at most 0.15, at a deep defect in silicon. A cutoff of 600 eV with harder PAW files for the light elements moved 20 shifts by a mean 0.01 eV (0.7%). Like atoms' core levels in the perfect cells differ by up to 0.04 eV, and mostly by under 0.01, so a shift of under 0.1 eV means little. Searching 61 defects again, with three times the random moves, found a lower state at 7 of their 183 stable charges (4%).", "notes": ["In our tests on a few gas molecules, the frozen core of this PAW file for Si made Si 2p shifts about 10% larger than all-electron ΔSCF's in PySCF with bonds to F or Cl, and about 20% with bonds to O."], "lines": [{"line": "F 1s", "atom": "F1", "which": "the defect's own F", "neighbours_in_r²SCAN": "3 Si at 1.75 to 2.11 Å and 1 Cl at 2.19 Å", "Bader_charge_in_r²SCAN_e": -0.94, "against": "the line of F_C(+1) in the same crystal", "shift_eV": {"r²SCAN": -2.2, "HSE06": -2.21, "PBEsol": -2.04}, "agreement_between_methods": "The three methods agree on the sign. They span 0.17 eV, or 8% of their mean size.", "parts_in_r²SCAN_eV": {"initial_state": -2.21, "screening": 0.01}, "alignment_and_images_included_in_r²SCAN_eV": -0.19, "reference_sites_in_r²SCAN": [{"neighbours": "2 Si at 1.79 to 1.80 Å", "Bader_charge_e": -0.99}]}, {"line": "Cl 2p", "atom": "Cl2", "which": "the defect's own Cl", "neighbours_in_r²SCAN": "3 Si at 2.06 to 2.47 Å and 1 F at 2.19 Å", "Bader_charge_in_r²SCAN_e": -0.87, "against": "the line of Cl_C(+3) in the same crystal", "shift_eV": {"r²SCAN": -2.21, "HSE06": -2.2, "PBEsol": -2.12}, "agreement_between_methods": "The three methods agree on the sign. They span 0.09 eV, or 4% of their mean size.", "parts_in_r²SCAN_eV": {"initial_state": -2.29, "screening": 0.08}, "alignment_and_images_included_in_r²SCAN_eV": -0.91, "reference_sites_in_r²SCAN": [{"neighbours": "4 Si at 2.28 to 2.38 Å", "Bader_charge_e": -0.92}]}, {"line": "Si 2p", "atom": "Si13", "which": "the Si whose bonds the defect changes most, or one of several such, which is on or near a site of its own, 2.7 Å from the nearest part of the defect", "neighbours_in_r²SCAN": "3 C at 1.85 Å and 3 Si at 2.48 to 2.54 Å", "Bader_charge_in_r²SCAN_e": 1.98, "against": "the line of Si on the same kind of site in the perfect crystal", "shift_eV": {"r²SCAN": -1.24, "HSE06": -1.32, "PBEsol": -1.03}, "shift_from_the_mean_line_of_all_its_sites_eV": {"r²SCAN": -1.26, "HSE06": -1.34, "PBEsol": -1.05}, "agreement_between_methods": "The three methods agree on the sign. They span 0.29 eV, or 24% of their mean size.", "parts_in_r²SCAN_eV": {"initial_state": -0.63, "screening": -0.61}, "alignment_and_images_included_in_r²SCAN_eV": 0.15, "reference_sites_in_r²SCAN": [{"is_this_atom's": true, "share": 0.5, "neighbours": "4 C at 1.88 to 1.89 Å", "Bader_charge_e": 2.74, "shift_from_the_mean_eV": -0.02}, {"share": 0.5, "neighbours": "4 C at 1.89 to 1.90 Å", "Bader_charge_e": 2.73, "shift_from_the_mean_eV": 0.02}]}], "structure_in_r²SCAN": {"shape": "One F lies between the sites, with 3 Si at 1.75 to 2.11 Å and 1 Cl at 2.19 Å. One Cl lies 0.33 Å from a 4-fold site of C, with 3 Si at 2.06 to 2.47 Å and 1 F at 2.19 Å. Those two atoms are 2.19 Å apart. Of the host's other atoms, these have drawn together: Si–Si from 3.08 to 2.49 Å, Si–Si from 3.08 to 2.48 Å and Si–Si from 3.08 to 2.54 Å. The site of C that holds Cl is of kind 1 of 2, which has 4 Si at 1.88 to 1.90 Å in the perfect crystal.", "largest_force_eV_per_Å": 0.02, "triplet_above_the_closed_shell_at_this_structure_and_k_point_eV": 0.63, "nearest_and_most_shifted_atoms": {"columns": "atom, x, y and z (Å from the defect's middle), Bader charge (e), and initial-state shift (eV; C 1s, Cl 2p, F 1s and Si 2p) from its own site in the perfect crystal, or for one of the defect's own atoms from its reference", "rows": ["F1 0.733 0.449 -0.680 -0.94 -2.21", "Cl2 -0.732 -0.449 0.680 -0.87 -2.29", "Si3 -0.446 -0.247 -1.769 +2.76 +1.13", "Si4 -2.445 -1.435 1.250 +2.75 +0.77", "Si5 0.994 2.359 -1.454 +2.75 +0.17", "Si6 2.537 -0.324 -1.465 +2.74 +0.30", "Si7 1.292 -1.380 1.208 +2.67 +0.90", "C8 -0.594 1.549 -2.214 -2.71 -0.21", "C9 1.076 2.454 0.450 -2.73 -0.13", "C10 1.037 -1.285 -2.204 -2.71 -0.09", "C11 2.611 -0.338 0.476 -2.68 +0.30", "C12 2.553 1.469 -2.102 -2.71 -0.13", "Si13 -0.528 2.148 1.325 +1.98 -0.63", "Si14 2.542 1.480 1.083 +2.73 +0.04", "C15 -2.147 -1.250 3.041 -2.75 +0.25", "C16 -3.675 -0.337 0.462 -2.73 +0.38", "C17 -2.125 -3.052 0.459 -2.74 +0.36", "C18 1.005 -3.006 0.433 -2.73 +0.45", "C19 -2.048 -1.184 -2.067 -2.70 +0.46"]}, "references": {"Cl_C(+3)": "One Cl lies on a 4-fold site of C, with 4 Si at 2.28 to 2.38 Å. The site of C that holds Cl is of kind 2 of 2, which has 4 Si at 1.89 Å in the perfect crystal.", "F_C(+1)": "One F lies 0.86 Å from a 4-fold site of C, with 2 Si at 1.79 to 1.80 Å. The site of C that holds F is of kind 2 of 2, which has 4 Si at 1.89 Å in the perfect crystal."}, "primitive_cell_Å": ["3.0779 0.0000 0.0000", "-1.5390 2.6655 0.0000", "0.0000 0.0000 10.0772"], "supercell_matrix": [[0, 4, 0], [2, -1, -1], [-5, -2, 0]], "nearest_image_Å": 12.3}, "run_times": ["r²SCAN relaxation in VASP, with core levels and a triplet's single point, 3 runs (160 to 161 atoms): 345 to 634 s each on 16 vCPUs (AMD EPYC).", "r²SCAN relaxation of the perfect cell in VASP, with core levels and Bader charges (160 atoms): 369 s on 16 vCPUs (AMD EPYC).", "r²SCAN single point in VASP, and its Bader charges in critic2, 4 runs (160 to 161 atoms): 179 to 294 s each on 16 vCPUs (AMD EPYC).", "r²SCAN single points without a core hole and with each, in VASP, from a semilocal warm-up, 5 runs (160 to 161 atoms): 379 to 752 s each on 16 vCPUs (AMD EPYC).", "HSE06 single point without a core hole, in VASP, from a semilocal warm-up, 4 runs (160 to 161 atoms): 336 to 722 s each on 16 vCPUs (AMD EPYC, Intel Xeon).", "HSE06 single point with a core hole, in VASP, from a semilocal warm-up, 9 runs (160 to 161 atoms): 397 to 755 s each on 16 vCPUs (AMD EPYC, Intel Xeon).", "PBEsol single points without a core hole and with each, in VASP, from a semilocal warm-up, 5 runs (160 to 161 atoms): 153 to 298 s each on 16 vCPUs (AMD EPYC).", "PBEsol single point without a core hole, in VASP, from a semilocal warm-up (160 atoms): 72 s on 16 vCPUs (AMD EPYC)."]}